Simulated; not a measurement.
{"formula": "La3Mg4Zn4", "space_group": "Immm", "property": "surface energy and work function", "of": {"face": "(1 0 0)", "termination": "La3Mg4Zn4, with La3Mg4Zn4 at 2.28 Å beneath it as cut"}, "method": {"name": "r²SCAN on a slab", "program": "dft", "known_error": "In our r²SCAN tests, work functions were 0.2 eV too low on average and up to 0.7 (37 faces of 16 crystals), and five elements' mean surface energies within 21% of measurement; compounds' are untested."}, "notes": ["The surface stress is rough: in our test on one face of a metal, it went from 0.8 to 1.9 N/m with the mesh and the thickness.", "The cut breaks 13.7 La–Mg (3.47 to 3.78 Å), 13.7 La–Zn (3.18 to 3.32 Å), 6.9 Mg–Zn (2.83 Å) and 3.4 Mg–Mg (3.28 Å) bonds per nm², for the two new faces together.", "The slab is bare and stoichiometric. A learned potential (PET-OMat) chose its cut and starting positions, from which r²SCAN relaxed it. A reconstruction may have been missed, and no other thickness was tried."], "caution": "The crystal's structure or ground state is in some doubt; see the notes after the results.", "values": {"surface_energy_J_per_m2": 0.96, "work_function_eV": 3.26, "tensile_surface_stress_averaged_over_directions_N_per_m": 0.3, "outer_atoms_move_out_from_slab_middle_A": {"Mg": -0.08, "Zn": -0.16, "La": {"least": -0.37, "greatest": 0.01}}}, "structure": {"cell": {"a": 4.555, "b": 7.84, "c": 14.853}, "sites": [["La", "2a", 0, 0, 0], ["La", "4j", 0.5, 0, 0.3903], ["Mg", "8l", 0, 0.3091, 0.3232], ["Zn", "4h", 0, 0.1921, 0.5], ["Zn", "4i", 0, 0, 0.2272]], "relaxed_in": "r²SCAN", "starting_structure": "a calculated one from the Alexandria database", "slab": {"atoms": 55, "thickness_A": 11.4, "surface_cell": {"a": 7.84, "b": 14.85, "gamma": 90.0}}}, "ground_state": {"method": "r²SCAN", "program": "dft", "energy_above_hull_meV_per_atom": 55, "magnetic_order": "none", "kind_of_order_is_decided_in_this_method": false}, "notes_on_the_results": {"notes": ["The remaining notes are on the crystal's structure and ground state.", "The magnetic order is undecided, since the lowest states are too close to rank with confidence."]}, "run_times": {"this_property": ["The learned potential PET-OMat, first guess at the structure, which DFT may not use (11 atoms): 12 s on 4 vCPUs (AMD EPYC).", "The learned potential PET-OMat, screening and relaxations of candidate slabs, 3 runs (at most 112 atoms): from 47 s (1 face) to 5.1 min (13 faces) on 16 vCPUs (AMD EPYC), summing to 6.9 min.", "r²SCAN relaxation in a fixed cell, 4 runs (cell with vacuum): from 87 s (22 atoms, 40 k-points, 4 steps) to 16 min (44 atoms, 24 k-points, 4 steps) on 16 vCPUs, summing to 37 min.", "r²SCAN single point, 8 runs: from 66 s (11 atoms, 805 k-points) to 6.0 min (44 atoms, 48 k-points, cell with vacuum) on 16 vCPUs, summing to 19 min.", "Together these used 17 vCPU-hours.", "These runs were for 4 cuts of its faces together."]}}